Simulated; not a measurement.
{"formula": "Rb2YScTe4", "space_group": "P2/m", "property": "point defect", "of": {"defect": "Rb on Y's site"}, "method": {"name": "r²SCAN+rVV10 supercell at one k-point, searched from several starting structures in PBEsol, corrected for its size, and set against HSE06's band edges", "program": "VASP 6.6.1, with our DFT code for the band edges and the permittivity, and pydefect 0.10.1 for the correction", "known_error": "This sort of defect wasn't checked systematically, but donors' levels deeper than 0.1 eV were 0.4 eV from measured ones on average, and anion vacancies' 0.6 eV, and localised holes were up to 0.8 eV too deep; formation energies were 0.5 eV off for Schottky and Frenkel pairs, nearly all in halides, and a like calculation of neutral oxygen vacancies was 0.8 eV off."}, "notes": ["Charges from 0 to −2 were calculated, in a supercell of 48 atoms whose images lie 9.8 Å apart. There, at one mean-value k-point, away from Γ, VASP relaxed eight defect structures with PBEsol, and then, with r²SCAN+rVV10, the best at each charge that the defect held. A relaxation stops, often at its first step in the second functional, once it is predicted to gain under 4 meV more in the first or 8 meV in the second, and that gain is counted. One that runs out of steps may have up to 50 meV left. The size correction (after Kumagai and Oba) uses a static permittivity of 7.7 to 15.2 by axis.", "Only the nearest neighbours are listed, so longer bonds may be left out.", "The remaining notes are on the crystal's structure and ground state.", "The gap in r²SCAN+rVV10 is typically 20 to 30% too narrow, by our tests.", "With spin–orbit coupling a gap in r²SCAN+rVV10 is usually too narrow, so it needn't be nearer the real one than the gap without."], "caution": "Some of these results are doubtful; see the notes after them.", "structure": {"cell": {"a": 7.622, "b": 4.396, "c": 8.789, "beta": 106.77}, "sites": [["Rb", "1a", 0, 0, 0], ["Rb", "1e", 0.5, 0.5, 0], ["Y", "1f", 0, 0.5, 0.5], ["Sc", "1g", 0.5, 0, 0.5], ["Te", "2m", 0.2433, 0, 0.6993], ["Te", "2n", 0.2786, 0.5, 0.306]], "relaxed_in": "r²SCAN+rVV10", "starting_structure": "a calculated one from the Alexandria database"}, "values": {"host_band_gap_eV": 1.76, "stable_charges": [0, -1, -2], "further_charges_may_be_stable": true, "transition_levels": [{"charges": "0/-1", "above_valence_band_eV": null, "below_conduction_band_eV": null}, {"charges": "-1/-2", "above_valence_band_eV": 0.32, "below_conduction_band_eV": 1.44}], "formation_energy_with_fermi_level_at_valence_band_top_eV": {"0": null, "-1": 2.67, "-2": 2.99}, "formation_energy_with_fermi_level_in_mid_gap_eV": 1.23, "growth_for_these_energies": {"favours_the_defect": "most", "chemical_potentials_from_elements_at_0_K_eV": {"Rb": -1.83, "Y": -4.34}, "in_equilibrium_with": ["the phases into which the crystal would decompose, in its place", "solid RbYTe₂ (structure by analogy)", "solid Rb₂Te₂ from the Materials Project"]}, "opposite_growth": {"chemical_potentials_from_elements_at_0_K_eV": {"Rb": -0.58, "Y": -0.87}, "in_equilibrium_with": ["the phases into which the crystal would decompose, in its place", "solid RbScTe₂ (structure by analogy)", "solid RbYTe₂ (structure by analogy)", "solid ScTe from the Materials Project"], "adds_to_formation_energy_eV": 2.21}, "unpaired_electrons": {"-1": 1, "-2": 0}}, "ground_state": {"method": "r²SCAN+rVV10", "program": "our DFT code", "energy_above_hull_meV_per_atom": 8, "magnetic_order": "none"}, "notes_on_the_results": {"notes": ["Aligned by the mean electrostatic potential, HSE06's valence-band top lies 0.20 eV below r²SCAN+rVV10's, and its conduction-band bottom 0.25 eV above r²SCAN+rVV10's, whose gap is 1.31 eV with the supercell's settings. These values leave out spin–orbit coupling, which narrows the ground state's gap by 0.29 eV. Unless it is said below, a deep level stays put while those edges move, so its depth changes by that edge's shift.", "The level (0/−1) isn't given: a further hole may well be held like the one before it, but this method can't show how deeply. At the level (−1/−2) the hole is localised on a pair of Te that were 4.41 Å apart, though it is at the point of spreading. Its energy is taken from the orbital that it empties, in the distorted cell with that orbital filled, since r²SCAN would spread it out, and moves with the valence-band top from r²SCAN to HSE06. In our tests holes that spread this far over their neighbours came out 0.2 to 0.3 eV too deep in a cell of the usual size. So this acceptor may really be shallow. It isn't known whether the defect can turn positive.", "At a charge of −2, it has 6 Te at 3.30 to 3.34 Å, where Y had 6 Te at 3.08 Å. At a charge of −1 the defect has the localised hole. It is shared by two Te, which close from 4.41 to 3.88 Å and hold 33% and 24% of its orbital.", "These energies put the crystal 8 meV per atom above its competing phases of other formulas, which is within the functional's error, so it is taken as level with them, which narrows the chemical potentials' range or fixes them.", "The following capture's numbers are only for information, and aren't settled, since the carrier is loosely trapped, and in GaN such a one's emission came out 0.8 eV too low. At a charge of −1 the defect can capture an electron from the conduction-band bottom, which frees 1.44 eV. The atoms then move, by 7.8 amu^½ Å in mass-weighted distance, and give 0.51 eV to phonons, so the emission peaks at 0.93 eV. Of that relaxation, 0.11 eV is the correction for the cell's size, mostly for the ions' polarisation beyond it. The motion and its forces are only those within the cell. By the forces that set off that motion, the phonons' mean energy is 15 meV, and so the Huang–Rhys factor is 35. That makes the band 0.20 eV wide at half its height in the cold, and 0.39 eV at 300 K. The two states' parabolas cross 0.42 eV up, which is the classical barrier to capture without light. Any error in HSE06's gap passes into these energies.", "These numbers aren't settled, and are only for information. With the Fermi level at the valence-band top, the formation energy came out at 2.62 eV or less at a charge of 0. A bound isn't a run's energy, but that of the next charge with a weakly bound carrier added.", "With the Fermi level less than 0.27 eV below the conduction-band bottom its energy is below zero, so it would form until it had pushed the Fermi level back."]}, "run_times": {"this_property": ["Our DFT code, r²SCAN single point, 2 runs (8 atoms): 12 s (36 k-points) and 16 s (140 k-points) on 4 vCPUs (Intel Xeon).", "Our DFT code, r²SCAN single point with band energies (8 atoms, 36 k-points, bands at 96 k-points): 5 s on 16 vCPUs (AMD EPYC).", "Our DFT code, r²SCAN single point with band energies, 2 runs (8 atoms): 12 s (36 k-points, bands at 21 k-points) and 15 s (72 k-points, bands at 4 k-points) on 4 vCPUs (Intel Xeon).", "Our DFT code, HSE06 single point with band energies (8 atoms, 48 k-points, bands at 2 k-points): 2.4 min on 16 vCPUs (Intel Xeon).", "Our DFT code, r²SCAN DFPT Γ-point phonons, permittivity and Born charges with their ground state (8 atoms, 80 k-points, further k-points of its own for the field's response): 43 s on 16 vCPUs (AMD EPYC).", "pydefect, finite-size charge corrections, 10 runs: 2 to 8 s each on 4 vCPUs (AMD EPYC), summing to 39 s.", "Its runs, timed or not, include those on the perfect crystal, and any on an element, but not those behind its hull of competing phases."]}}